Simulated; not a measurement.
{"step": "CH3C(O)CC(CH3)O* → CH3CCC(CH3)O* + O*", "face": "CsCl-type RuSi(110)", "about": "Part of a network of reactions for the thermal atomic layer deposition of RuSi on itself. The slab was cut from the crystal at rev-vdW-DF2's lattice (a = 2.931 Å), and is 6.3 Å thick, with its lowest 50% of atoms held and Ru and Si outermost. In rev-vdW-DF2 it had the lowest surface energy of 8 endings of 5 low-index faces that aren't polar, each in its smallest cell, at chemical potentials midway between those of the film's equilibria with its two neighbouring solids. In rev-vdW-DF2's tests of this slab with Cl, CO and an adatom, a finer k-mesh than the energies' moved an energy of adsorption by up to 0.03 eV (1.5%), a wider cell (where the site was the same) by 0.02 eV (1.1%), and more held layers by 0.04 eV (2.2%), where the percentages are of those energies' mean size. The film is taken to be this form of the crystal, though it may grow in another, or be amorphous.", "method": "Plane-wave PAW DFT in our DFT code. rev-vdW-DF2 made the structures and vibrations, from starts that learned potentials proposed, and r²SCAN+rVV10, optB88-vdW and RPBE are single points on those structures. optB88-vdW is close kin to rev-vdW-DF2, so their agreement shows little, and RPBE has no dispersion, so it binds large fragments too weakly. A star marks what is adsorbed. Each fragment is alone in its cell on a clean face, where a film that grows is crowded and rough. Energies are electronic, with no zero-point energy unless they say so. The slab is Ru32Si32, with its lowest 32 atoms held, in a cell of 0.97 nm² by 25 Å, with a dipole correction. Its k-mesh is 2×2 shifted for structures and 3×3 for energies, which are extrapolated from a Gaussian smearing of 0.2 eV. Each energy had a search for lower electronic states. rev-vdW-DF2's also tested for a magnet, and the other methods have spin only where it found one. Wavenumbers are with the slab held still, so by the reduced mass the stretch of a bond to one of its atoms is too low, by up to about half where that atom is much the lighter. Reactants and products are each at their lowest found, and apart, from runs that aren't among those timed here. Atoms count as bonded within 1.22 times the sum of their covalent radii plus 0.1 Å, and hollows of different stacking aren't told apart.", "search": "The learned potential PET-MAD began 18 scans and 40 guesses with the bonds half made, and refined the lowest, which it also tried at 24 other places. Another learned potential climbed from 32 copies of the lowest tops. DFT tried 2 of the lowest paths, and a lower one may exist. Moves between sites and conformers are taken to be faster than the step. One calculator jumped between all these structures, which is the likely cause of any warning on its trajectory's energy.", "known_errors": ["Against 15 barriers of small molecules on Ru, Rh, Ir and NiAl, derived from measurements (three are those of functionals that match molecular beams, one of them RPBE), the mean absolute error was 0.41 eV (46% of the mean size) in rev-vdW-DF2, 0.50 (55%) in r²SCAN+rVV10, 0.35 (39%) in optB88-vdW and 0.16 (18%) in RPBE. On average rev-vdW-DF2 put the 7 from the gas 0.56 eV (77%) too low, the 5 splittings on the surface 0.29 eV (31%) too low and the 3 recombinations 0.28 eV (22%) too high. In rev-vdW-DF2, 29 differences between them of over 0.2 eV (0.87 on average) were 58% off, and 86% had the right sign. So rev-vdW-DF2 missed our pass mark (0.2 eV and 25%, with differences under 50% off and 85% right in sign). RPBE met it. Trends between faces are barely tested. No measured case had a halogen, a precursor or a large ligand, or was on Mo or a silicide.", "A random 162 steps were searched again on PET-MAD alone, about three times as hard and from another seed. In rev-vdW-DF2 its top was over 0.1 eV lower (about 14% of a typical barrier) in 24, and that much higher in 11. Only 10 of the lower ones were converged saddles that lead to the products, and those were at most 0.5 eV lower.", "As a test of the program alone, VASP made r²SCAN+rVV10 single points on the same structures for 1099 steps of smaller fragments without spin. Its barriers differed from our DFT code's by a mean 0.004 eV (0.6% of their mean size), and by at most 0.03."], "outcome": "The top is a saddle that was converged on DFT's forces, with a negative curvature along its mode. DFT relaxations from its two sides gave the structures before and after it. Those could stop at 0.05 eV/Å, so either may be a shelf and no true minimum.", "top_above_the_reactants_eV": {"rev-vdW-DF2": 1.03, "r²SCAN+rVV10": 0.92, "optB88-vdW": 1.18, "RPBE": 1.62, "range": "0.70 eV, 59% of their mean size (0.26 eV without RPBE)"}, "reaction_energy_eV": {"rev-vdW-DF2": -0.03, "r²SCAN+rVV10": -0.16, "optB88-vdW": 0.05, "RPBE": 0.46, "range": "0.62 eV, 354% of their mean size (0.21 eV without RPBE)", "signs": "differ"}, "rates": {"about": "By transition-state theory, at kT/h over the highest in free energy of the top and the two sides, with no tunnelling, diffusion or count of equivalent paths. Where two fragments meet, a constant is per site, and is to be multiplied by both coverages. The adsorbate's atoms vibrate harmonically on a rigid slab, with imaginary modes and those under 50 cm⁻¹ raised to that, which understates the entropy of what is loosely bound.", "°C": [200, 300, 400], "forward": {"rev-vdW-DF2_zero_point_change_to_the_top_eV": -0.1, "rev-vdW-DF2_prefactor_over_the_top_at_300_°C_per_s": "1.1e+12", "log10_rate_constant_per_s": {"rev-vdW-DF2": [2.1, 3.8, 5.1], "r²SCAN+rVV10": [3.2, 4.8, 5.9], "optB88-vdW": [0.5, 2.5, 4.0], "RPBE": [-4.2, -1.3, 0.7], "range": [7.4, 6.1, 5.2], "range_without_RPBE": [2.7, 2.3, 1.9]}}, "backward": {"rev-vdW-DF2_zero_point_change_to_the_top_eV": -0.03, "rev-vdW-DF2_prefactor_over_the_top_at_300_°C_per_s": "2.6e+12", "log10_rate_constant_per_s": {"rev-vdW-DF2": [1.4, 3.3, 4.7], "r²SCAN+rVV10": [1.2, 3.2, 4.6], "optB88-vdW": [0.7, 2.7, 4.2], "RPBE": [0.5, 2.6, 4.1], "range": [0.9, 0.7, 0.6], "range_without_RPBE": [0.7, 0.6, 0.5]}}}, "in_rev-vdW-DF2": {"apart": {"CH3C(O)CC(CH3)O*": "O to 1 Si (×2); C to 1 Ru", "CH3CCC(CH3)O*": "C to 1 Ru and 1 Si; C to 2 Ru; O to 1 Si", "O*": "O to 2 Ru and 1 Si"}, "along_the_path": {"before": {"eV_against_the_top_on_the_structures_mesh": -0.34, "parting_C8–O13_Å": 1.45, "bonded": "C to 1 Ru (×2); O to 1 Si (×2); C to 2 Ru and 1 Si"}, "top": {"eV_against_the_top_on_the_structures_mesh": 0.0, "parting_C8–O13_Å": 1.98, "bonded": "C to 1 Ru (×2); O to 1 Si; C to 1 Ru and 1 Si; O to 1 Ru and 1 Si"}, "after": {"eV_against_the_top_on_the_structures_mesh": -0.81, "parting_C8–O13_Å": 3.21, "bonded": "C to 1 Ru (×2); O to 1 Si; C to 1 Ru and 1 Si; O to 2 Ru and 1 Si"}}, "at_the_top": {"bonds_to_the_slab_Å": {"C5–Ru(s)": [2.27], "O6–Si(s)": [1.72], "C7–Si(s)": [1.88], "C7–Ru(s)": [2.35], "C8–Ru(s)": [2.06], "O13–Si(s)": [1.68], "O13–Ru(s)": [2.29]}, "own_bonds_Å": {"C1–C5": 1.5, "C5–O6": 1.42, "C5–C7": 1.43, "C7–C8": 1.42, "C8–C9": 1.49}, "bader_charge_e": -2.68, "bader_charges_e": {"C1": 0.05, "C5": 0.38, "O6": -1.28, "C7": -0.73, "C8": -0.06, "C9": 0.06, "O13": -1.23}, "work_function_eV": {"clean": 5.14, "with_it": 4.62}, "d_band_centre_of_the_bonded_atoms_when_clean_eV": -1.33, "largest_move_of_a_slab_atom_Å": 0.35, "wavenumbers_cm-1": "315i 108 134 153 154 208 221 253 284 293 337 359 390 460 511 602 635 656 797 889 961 989 999 1057 1100 1219 1338 1350 1382 1401 1419 1422 1438 2917 2927 2986 3004 3027 3042", "structure_Å": "C1 0.00 0.00 3.17; H2 -0.40 0.50 4.08; H3 1.10 0.06 3.18; H4 -0.29 -1.06 3.22; C5 -0.58 0.64 1.95; O6 -1.99 0.47 1.88; C7 -0.08 1.84 1.36; C8 1.00 2.72 1.66; C9 1.54 3.01 3.02; H10 0.73 3.19 3.74; H11 2.21 3.88 3.00; H12 2.13 2.14 3.35; O13 0.17 4.49 1.36; Ru(s) 0.27 -0.01 -0.05; Si(s) -2.39 -0.08 0.30; Si(s) -0.93 2.50 -0.18; Ru(s) 2.04 2.35 -0.09; Si(s) 1.17 4.76 0.04; Ru(s) -1.53 4.88 -0.11"}}, "run_times": ["a search for a fragment's poses with the learned potential PET-MAD (77 atoms): 468 s on 16 vCPUs (AMD EPYC).", "a search for a step's saddles with the learned potential PET-MAD (77 atoms): 312 s on 16 vCPUs (AMD EPYC).", "rev-vdW-DF2 search for a saddle and its ends in our DFT code, with the learned potential PET-MAD choosing the steps (77 atoms): 341 s on 16 vCPUs (AMD EPYC).", "rev-vdW-DF2 relaxation of a slab in our DFT code (64 atoms): 22 s on 16 vCPUs (AMD EPYC).", "rev-vdW-DF2 single point on a slab in our DFT code, with a search for lower electronic states, 3 runs (64 to 77 atoms): 13 to 168 s each on 16 vCPUs (AMD EPYC).", "r²SCAN+rVV10 single point on a slab in our DFT code, with a search for lower electronic states, 2 runs (64 to 77 atoms): 79 to 175 s each on 16 vCPUs (AMD EPYC).", "optB88-vdW single point on a slab in our DFT code, with a search for lower electronic states, 2 runs (64 to 77 atoms): 22 to 34 s each on 16 vCPUs (AMD EPYC).", "RPBE single point on a slab in our DFT code, with a search for lower electronic states, 2 runs (64 to 77 atoms): 19 to 28 s each on 16 vCPUs (AMD EPYC).", "searches for saddles and their ends with a learned potential, and not DFT (77 atoms): 18 s on one shared H100.", "rev-vdW-DF2 force constants of an adsorbate by finite differences in our DFT code, 3 runs (77 atoms): 266 to 1,254 s each on 16 vCPUs (AMD EPYC, Intel Xeon)."]}